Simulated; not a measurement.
{"formula": "EuSc2Se4", "space_group": "Pnma", "property": "refractive index and optical absorption", "method": {"name": "r²SCAN by independent particles, moved to HSE06's gap, without excitons, local fields, phonons or spin–orbit coupling", "program": "dft", "known_error": "We have no test on magnets, and in our tests on 54 other crystals with direct gaps over 1.2 eV, it missed the refractive index measured below the gap by 3% on average."}, "notes": ["The onsets share the error of HSE06's gap. In our tests on three rock-salt chalcogenides of divalent europium, HSE06's gap was 1 to 1.5 eV narrower than the measured one, and we have no test on its other compounds.", "The remaining notes are on the crystal's structure and ground state.", "r²SCAN can make the volume of a compound of divalent Eu 5% too small.", "r²SCAN puts europium's filled 4f states too high, so the real gap may be much wider than r²SCAN's.", "r²SCAN can choose the wrong magnetic order, or give one to a crystal that really has none."], "caution": "Some of these results are doubtful; see the notes after them.", "values": {"refractive_index_at_long_wavelengths": 2.78, "electronic_permittivity": 7.75, "refractive_index_at_589_nm": 2.85, "refractive_index_at_589_nm_by_polarisation": {"along a": 2.96, "along b": 2.63, "along c": 2.97}, "birefringence_at_long_wavelengths": 0.192, "birefringence_at_589_nm": 0.343, "abbe_number": null, "onset_of_direct_absorption_at_1_per_μm_eV": 1.48, "onset_above_band_gap_eV": 0.0, "onset_of_direct_absorption_at_10_per_μm_eV": 1.88, "direct_absorption_at_589_nm_per_μm": 13, "efficiency_of_an_ideal_solar_cell_0.5_μm_thick_by_direct_absorption_percent": 32.1}, "structure": {"cell": {"a": 12.142, "b": 3.938, "c": 14.238}, "sites": [["Eu", "4c", 0.2385, 0.25, 0.1688], ["Sc", "4c", 0.0565, 0.25, 0.3889], ["Sc", "4c", 0.0834, 0.25, 0.9037], ["Se", "4c", 0.0916, 0.25, 0.5747], ["Se", "4c", 0.2973, 0.25, 0.8366], ["Se", "4c", 0.3749, 0.25, 0.5308], ["Se", "4c", 0.4696, 0.25, 0.2851]], "relaxed_in": "r²SCAN", "starting_structure": "a calculated one from the Materials Project"}, "ground_state": {"method": "r²SCAN", "program": "dft", "energy_above_hull_meV_per_atom": 0, "magnetic_order": "antiferromagnetic", "kind_of_order_is_decided_in_this_method": false}, "notes_on_the_results": {"notes": ["Every transition is moved up by 1.33 eV, which makes the least direct gap 1.48 eV, as in HSE06. That is also its band gap.", "The transition across r²SCAN's least direct gap, at Γ, is weak: its Kane energy 2|p|²/m is 0.03 eV, as a mean over polarisations (0.00 along a, 0.09 along b and 0.00 along c). That is summed over the 2 transitions within about 0.03 eV of the lowest. The first transition at that point whose mean Kane energy is 1 eV or more lies 2.19 eV higher.", "Some polarisation reaches 1 per μm at 1.48 eV, and at 1.62 eV all of them do, a spread of 0.13 eV. By axis, it is first reached at 1.62 eV along a, 1.48 eV along b and 1.54 eV along c.", "Up to 8 eV, the mean ε₂, smoothed by 0.1 eV, has peaks of 3.8 at 2.2 eV, 10 at 4.5 eV and 8.6 at 6.1 eV.", "Light of 589 nm lies above the direct gap, so the index there is the real part of a complex one, which we haven't tested and which can change fast with the wavelength. The mean index doesn't rise from 656 nm to 486, where it is 3.06 and 2.54, so it has no Abbe number.", "The mean indices, the absorption, its onsets and the efficiency are from n and k averaged over the three principal polarisations, whose permittivities are the eigenvalues of the complex tensor. The electronic permittivity is the mean of those eigenvalues in the static limit, and so needn't be the mean index squared. At 589 nm the three polarisations have indices of 2.63, 2.96 and 2.97, and coefficients 4πk/λ of 15, 13 and 12 per μm. Where the polarisations differ much, a real film or powder can be far from their mean, depending on its grains' size and orientation.", "Sunlight (AM1.5G) offers 29.6 mA/cm² above the band gap of 1.48 eV, of which a film 500 nm thick on a mirror, with no reflection at its front, absorbs 29.4. With only the radiative loss of a perfect absorber with that gap, a film's efficiency would be 32.1%. That is as uncertain as the absorption near the edge.", "The shift exceeds the gap that it corrects, so the strength of the absorption near the edge is uncertain. Where that absorption is strong, the index is uncertain too, even at long wavelengths. In a magnet one shift for all transitions is crude, and those within an ion's own shell, which colour many such crystals, are missing. r²SCAN misplaces the f levels of Eu, so the transitions from or to them are unreliable.", "The remaining notes are on the crystal's structure and ground state.", "The magnetic order is undecided, since the lowest states are too close to rank with confidence."]}, "run_times": {"this_property": ["HSE06 single point with band energies (28 atoms, 12 k-points, bands at 7 k-points, spin-polarised): 3.2 min on 32 vCPUs (Intel Xeon).", "r²SCAN single point with independent-particle optics (28 atoms, 56 k-points, 28-point k-mesh for the optics, 419 bands, k·p interpolation between the k-points, spin-polarised): 8.8 min on 16 vCPUs (Intel Xeon).", "r²SCAN single point with independent-particle optics (28 atoms, 56 k-points, 1 k-point for the optics, 123 empty bands, spin-polarised): 6.7 min on 16 vCPUs (Intel Xeon).", "Together these used 5.8 vCPU-hours."]}}